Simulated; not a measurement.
{"formula": "Dy2OS2", "space_group": "Pnma", "property": "point defect", "of": {"defect": "F on S's site", "site": ["S", "4c", 0.4004, 0.25, 0.0133]}, "method": {"name": "r²SCAN supercell at one k-point, searched from several starting structures in PBEsol, corrected for its size, and set against HSE06's band edges", "program": "VASP 6.6.1, with our DFT code for the band edges and the permittivity, and pydefect 0.10.1 for the correction"}, "notes": ["Charges from +1 to −1 were calculated, in a supercell of 80 atoms whose images lie 10.1 Å apart. There, at one mean-value k-point, away from Γ, VASP relaxed eleven defect structures with PBEsol, and then, with r²SCAN, the best at each charge that the defect held. A relaxation stops, often at its first step in the second functional, once it is predicted to gain under 4 meV more in the first or 8 meV in the second, and that gain is counted. One that runs out of steps may have up to 50 meV left. The size correction (after Kumagai and Oba) uses a static permittivity of 15.3 to 18.1 by axis. Of two sites it is on the one that is lowest at a charge of +1, by 0.04 eV in PBEsol. Its other charges were started only there, and on another site its levels may differ.", "Aligned by the mean electrostatic potential, HSE06's valence-band top lies 0.41 eV below r²SCAN's, and its conduction-band bottom 0.14 eV above r²SCAN's, whose gap is 2.58 eV with the supercell's settings. The 4f electrons of Dy are held in the core, so any band edge, level or trapping that they would bring is left out. Unless it is said below, a deep level stays put while those edges move, so its depth changes by that edge's shift.", "The remaining notes are on the crystal's structure and ground state.", "Dy is calculated as trivalent, with its 4f electrons held in the core, so their moment and levels are left out. Its PAW file is pslibrary's, regenerated with an added f projector that was set by agreement with VASP.", "The gap in r²SCAN is usually too narrow, but the 4f levels that are left out, above all Pr's and Tb's, can really lie inside a wide gap, and make the real one narrower still."], "caution": "Some of these results are doubtful; see the notes after them.", "values": {"host_band_gap_eV": 3.13, "stable_charges": [1, 0], "further_charges_may_be_stable": true, "transition_levels": [{"charges": "+1/0", "above_valence_band_eV": null, "below_conduction_band_eV": null}], "formation_energy_with_fermi_level_at_valence_band_top_eV": {"+1": -1.56, "0": null}, "formation_energy_with_fermi_level_in_mid_gap_eV": 0.0, "growth_for_these_energies": {"favours_the_defect": "most", "chemical_potentials_from_elements_at_0_K_eV": {"F": -5.42, "S": -2.63}, "in_equilibrium_with": ["the phases into which the crystal would decompose, in its place", "solid Dy₂S₃ (structure by analogy)", "solid Dy₅S₇ from the Materials Project", "solid DySF (structure by analogy)"]}, "unpaired_electrons": {"+1": 0, "0": 1}}, "structure": {"cell": {"a": 15.536, "b": 3.796, "c": 6.727}, "sites": [["Dy", "4c", 0.0408, 0.25, 0.2054], ["Dy", "4c", 0.1645, 0.25, 0.7557], ["O", "4c", 0.0307, 0.25, 0.8689], ["S", "4c", 0.3187, 0.25, 0.5454], ["S", "4c", 0.4004, 0.25, 0.0133]], "relaxed_in": "r²SCAN", "starting_structure": "a measured one from the Crystallography Open Database"}, "ground_state": {"method": "r²SCAN", "program": "our DFT code", "energy_above_hull_meV_per_atom": 12, "magnetic_order_without_4f_moments": "none"}, "notes_on_the_results": {"notes": ["It isn't known whether the defect can turn negative.", "At a charge of +1, it has 3 Dy at 2.30 to 2.68 Å and 2 O at 2.80 Å, where S had 5 Dy at 2.70 to 2.95 Å and 3 O at 3.24 to 3.27 Å (of which 2 Dy are now 3.61 Å away and 1 O is now 3.85 Å away), and lies 0.7 Å off the site. At a charge of 0 the defect has the localised electron. It is shared by two Dy, which close from 3.83 to 3.68 Å and hold 30% of its orbital each.", "These energies put the crystal 12 meV per atom above its competing phases of other formulas, which is within the functional's error, so it is taken as level with them, which narrows the chemical potentials' range or fixes them.", "At a charge of −1 the extra electrons spread widely from each of the search's usual starting structures that settled in PBEsol, whose conduction band lies too low. So four distorted starting structures were relaxed again at a k-point where that band lies 0.08 eV higher. None gave a settled structure with those electrons localised in the gap. A DX centre isn't ruled out.", "These further numbers aren't settled. The distortion that traps the electron costs 0.38 eV, so that its light would peak at 2.67 eV.", "At a charge of 0 the electron is loosely trapped. In our tests such ones came out up to 1.1 eV deeper than in HSE06, so that charge's energy and levels aren't settled.", "These numbers aren't settled, and are only for information. With the Fermi level at the valence-band top, the formation energy came out at 1.49 eV at a charge of 0. A localised carrier's energy is from an orbital of the distorted cell without it, and moves with its band edge from r²SCAN to HSE06. Counted from the valence-band top, the runs put the level (+1/0) at 3.05 eV.", "F₂ and O₂ are taken as no richer than at 1000 K and 1 bar, and all else is at 0 K. With the Fermi level less than 1.56 eV above the valence-band top its energy is below zero, so it would form until it had pushed the Fermi level back.", "Only the nearest neighbours are listed, so longer bonds may be left out. HSE06 often makes so wide a gap too narrow, by a few tenths of an eV or, in the widest, by over 2 eV, so levels may lie further from one edge or both than is given, and one just inside the true gap may be missed. The edges' error also passes into the formation energies of charged states, and of those with a shallow or localised carrier.", "Another form of this crystal is 3 meV per atom lower, so this one may be unstable to a distortion that this supercell can't hold."], "on_the_method": {"known_error": "Twenty donors' levels were 0.15 eV from measured ones on average, but the seven deeper than 0.1 eV were 0.4 off and the worst 1.4; formation energies were 0.5 eV off for Schottky and Frenkel pairs, nearly all in halides, and a like calculation of neutral oxygen vacancies was 0.8 eV off."}}, "run_times": {"this_property": ["Our DFT code, r²SCAN single point (20 atoms, 24 k-points): 19 s on 4 vCPUs (Intel Xeon).", "Our DFT code, HSE06 single point (20 atoms, 24 k-points): 2.0 min on 16 vCPUs (AMD EPYC).", "Our DFT code, r²SCAN single point with band energies (20 atoms, 64 k-points, bands at 4 k-points): 28 s on 4 vCPUs (Intel Xeon).", "Our DFT code, r²SCAN DFPT Γ-point phonons, permittivity and Born charges with their ground state (20 atoms, 40 k-points, 384-point k-mesh for the field's response in a reduced basis): 12 min on 16 vCPUs (AMD EPYC).", "pydefect, finite-size charge corrections, 15 runs: 1 to 4 s each on 4 vCPUs, summing to 31 s.", "Its runs, timed or not, include those on the perfect crystal, and any on an element, but not those behind its hull of competing phases."]}}